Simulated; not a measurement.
{"formula": "AlRuO4", "space_group": "P2_1/c", "property": "magnetocrystalline anisotropy and orbital moments", "method": {"name": "r²SCAN with spin–orbit coupling, in the projected form, by second variation, without the spins' canting", "program": "dft", "known_error": "On insulators with first-row d³ or high-spin d⁵ ions in our tests, it missed the measured anisotropy by up to 0.35 meV per magnetic atom. On eight of those in the DFT code, second variation missed by up to 0.13 meV, which was half of that crystal's measured value, and gave the wrong sign for one with a tiny anisotropy. r²SCAN has no unique form for spins that can tilt. On 60 random magnets with small cells, in the DFT code but with older PAW data and coarser k-meshes, the spin–orbit part in its multicollinear form, which we trust less, differed from the projected form's by a median of 21%, and had the other sign for 6."}, "notes": ["In the calculated order, spins are opposed in all of the Ru–Ru pairs at 3.50 Å and in none at 4.49 Å. The real crystal's pattern can be another.", "With 4d and 5d ions we have set three insulators against measurements, whose sizes are uncertain by a factor of two or three. For SrRu₂O₆ and NaOsO₃ r²SCAN gave the measured easy axis, but a smaller size, by up to about five times, or fifteen with canting left out. For (NH₄)₂ReF₆, with rubidium standing in for its ammonium, it gave about twice the size that a powder's susceptibility suggests, and the other sign.", "The anisotropy is for 0 K, and includes the dipolar energy. We haven't tested the orbital moments against measurements.", "An element's sites are numbered as they come in the structure.", "The remaining notes are on the crystal's structure and ground state.", "r²SCAN can choose the wrong magnetic order, or give one to a crystal that really has none."], "caution": "Some of these results are doubtful; see the notes after them.", "values": {"anisotropy_constant_MJ_per_m3": 0.62, "anisotropy_energy_meV_per_magnetic_atom": 0.23, "easy_axis": "b", "hard_axis": "[1 0 0.89]", "direction_is_clear_of_the_known_error": false, "orbital_moments_μB": {"spins along b": {"Ru": -0.01, "O1": 0.005, "O2": 0.003}, "spins along [−0.77 0 1]": {"Ru": -0.01, "O1": 0.006, "O2": 0.002}}}, "structure": {"cell": {"a": 5.343, "b": 4.495, "c": 5.357, "beta": 114.05}, "sites": [["Al", "2a", 0, 0, 0], ["Ru", "2d", 0.5, 0, 0.5], ["O", "4e", 0.1496, 0.1975, 0.3456], ["O", "4e", 0.3424, 0.692, 0.6476]], "relaxed_in": "r²SCAN", "starting_structure": "a calculated one from the Alexandria database"}, "ground_state": {"method": "r²SCAN", "program": "dft", "energy_above_hull_meV_per_atom": null, "magnetic_order": "antiferromagnetic"}, "notes_on_the_results": {"notes": ["Spin–orbit coupling is added to the collinear state by second variation. In r²SCAN the spin moments within atomic spheres are Ru ±1.41, O1 ±0.18, O2 ±0.06 μB. Without spin–orbit coupling, and on a rough k-mesh, the gap is about 0.6 eV.", "The easiest direction comes out as b. Spins along [−0.77 0 1] cost 0.227 meV per magnetic atom more, and along [1 0 0.89], the hardest, 1.646. The barrier between the first two is K = 0.62 MJ/m³. In our tests on insulators semilocal functionals have missed by as much as this K, so which direction is easiest is in some doubt.", "In meV per magnetic atom, the energy along [−0.77 0 1] less that along b is made of +0.217 from spin–orbit coupling in second variation and +0.010 from the dipolar fields between the atoms (without a sample's shape). Half the change in each element's spin–orbit energy is Al +0.000, Ru +0.228, O −0.005. That splits what two elements cause together equally between them, and would add up to the first part if second order were exact.", "Orbital moments are means over a site's atoms, projected on orthogonalised (Löwdin) atomic orbitals, in second variation, and positive where parallel to the atom's spin.", "The dipolar part is summed over the spin density of the run without spin–orbit coupling. It leaves out each atom's field on itself, taking an atom to be all the points that lie nearest to it.", "In its projected form, r²SCAN sees the spin density only along the direction that is being tested, so a tilt of the spins away from that direction has no exchange field. Symmetry lets the spins cant when they lie along some of these directions. The projected form leaves out the energy of that canting, which can exceed the whole anisotropy, and reverse its sign. Second variation in the multicollinear form, which includes canting but can also give an ion a false anisotropy, above all one of spin ½, would make the whole energy along [−0.77 0 1] less that along b +0.217 meV per magnetic atom, in place of +0.227.", "The finest k-mesh has 512 points, with a smearing of 0.05 eV. The directions are compared by their free energies at that smearing. The PAW data and the cutoff, of 594 eV, are the defaults of the DFT code.", "The remaining notes are on the crystal's structure and ground state.", "Without a U, the gap in r²SCAN of a compound with moments on an open d shell can be several times too narrow.", "The ground state leaves out spin–orbit coupling, which is strong on Ru, and can change or remove the moments, and with them the order and any gap."]}, "run_times": {"this_property": ["r²SCAN single point (24 atoms, 64 k-points, spin-polarised): 36 s on 4 vCPUs (Intel Xeon).", "NumPy and SciPy, dipolar sum over the spin density: 16 s on 4 vCPUs (Intel Xeon).", "r²SCAN single point with force-theorem magnetic anisotropy, continued from the converged state, 3 runs (24 atoms, 64 k-points, spin-polarised): from 1.8 min to 11 min (512-point k-mesh for the non-self-consistent bands) on 4 vCPUs (Intel Xeon), summing to 22 min.", "Together these used 93 vCPU-minutes."]}}